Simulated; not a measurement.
{"formula": "SrMgGaAl2", "space_group": "Imm2", "property": "electric field gradients and quadrupole couplings", "method": {"name": "r²SCAN", "program": "dft", "known_error": "In our tests on 74 crystals, 83 quadrupole couplings of various elements lay typically 10% from the measured ones, and within 25% four times in five, though small ones can be far off."}, "notes": ["The gradients are for atoms at rest. Vzz is the tensor's principal value of largest size. A coupling is the size of eQVzz/h, for the isotope's tabulated quadrupole moment Q (Stone, IAEA, INDC(NDS)-0833, 2021). A site's number counts its element's sites in the structure's order."], "caution": "Some of these results are doubtful; see the notes after them.", "structure": {"cell": {"a": 4.419, "b": 4.446, "c": 11.615}, "sites": [["Sr", "2a", 0, 0, 0], ["Mg", "2b", 0, 0.5, 0.2564], ["Ga", "2a", 0, 0, 0.391], ["Al", "2a", 0, 0, 0.6116], ["Al", "2b", 0, 0.5, 0.7538]], "relaxed_in": "r²SCAN", "starting_structure": "a calculated one from the Alexandria database"}, "values": {"sites": {"Sr": {"Vzz_1e21_V_per_m2": 2.54, "asymmetry": 0.03, "isotope": "87Sr", "quadrupole_coupling_size_MHz": 18.7, "highest_NQR_line_MHz": 3.12}, "Mg": {"Vzz_1e21_V_per_m2": -1.08, "asymmetry": 0.23, "isotope": "25Mg", "quadrupole_coupling_size_MHz": 5.22, "highest_NQR_line_MHz": 1.55}, "Ga": {"Vzz_1e21_V_per_m2": 2.16, "asymmetry": 0.02, "isotope": "69Ga", "quadrupole_coupling_size_MHz": 8.93, "highest_NQR_line_MHz": 4.47}, "Al1": {"Vzz_1e21_V_per_m2": 0.58, "asymmetry": 0.91, "Vzz_axis": "along b", "isotope": "27Al", "quadrupole_coupling_size_MHz": 2.07, "highest_NQR_line_MHz": 0.555}, "Al2": {"Vzz_1e21_V_per_m2": -0.81, "asymmetry": 0.55, "Vzz_axis": "along c", "isotope": "27Al", "quadrupole_coupling_size_MHz": 2.86, "highest_NQR_line_MHz": 0.815}}}, "ground_state": {"method": "r²SCAN", "program": "dft", "energy_above_hull_meV_per_atom": 0, "magnetic_order": "none"}, "notes_on_the_results": {"notes": ["By Löwdin's projections, Al1's p orbital along the axis of Vzz holds 0.77 electrons, and the two across it 0.88 each on average; Al2's p orbital along the axis of Vzz holds 0.78 electrons, and the two across it 0.79 each on average. These counts move charge from anions to cations, so they compare only between sites with like neighbours, and to about 0.03 electron. In our tests an imbalance of under 0.2 electron followed the gradient poorly.", "At Sr, Mg and Ga, a coarser mesh of k-points may change the gradient by up to a quarter, or by 0.04 × 10²¹ V/m² where it is small.", "Where the asymmetry is near 1, Vzz's sign and axis say little."]}, "run_times": {"this_property": ["r²SCAN single point with electric field gradients (5 atoms, 3,600 k-points): 14 s on 16 vCPUs (AMD EPYC).", "r²SCAN single point with electric field gradients (5 atoms, 1,600 k-points): 31 s on 4 vCPUs (AMD EPYC).", "r²SCAN single point (5 atoms, 864 k-points): 24 s on 4 vCPUs (AMD EPYC).", "Together these used 7.4 vCPU-minutes."]}}